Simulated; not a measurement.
{"formula": "Nb2Ir2GaSb", "space_group": "I-42d", "property": "point defect", "of": {"defect": "interstitial H"}, "method": {"name": "HSE06 supercell at one k-point, with the atoms held where r²SCAN left them after a search in PBEsol, and corrected for its size", "program": "VASP 6.6.1, with our DFT code for the band gap and the permittivities, and pydefect 0.10.1 for the correction", "known_error": "Hydrogen's levels were 0.09 eV from measured ones on average in eight semiconductors."}, "notes": ["Charges from +1 to −1 were calculated, in a supercell of 60 atoms whose images lie 11.4 Å apart. There, at one mean-value k-point, away from Γ, VASP relaxed 14 defect structures with PBEsol, and then, with r²SCAN, the best at each charge that the defect held. A relaxation stops, often at its first step in the second functional, once it is predicted to gain under 4 meV more in the first or 8 meV in the second, and that gain is counted. One that runs out of steps may have up to 50 meV left. The size correction (after Kumagai and Oba) uses a static permittivity of 28, from our DFT code's perturbation theory with r²SCAN. That functional gives this crystal a direct gap of only 0.55 eV, so the permittivity is a rough one, from a coarse k-mesh that avoids the points of high symmetry.", "This method can miss carriers that trap themselves on low-spin Co in its oxides, so it may miss one on Ir here, and a shallow level may in truth be deep.", "Only its likeliest places were calculated, so a lower one may have been missed. Only the nearest neighbours are listed, so longer bonds may be left out.", "A shallow level's depth isn't the hybrid's own, since the model takes its mass and permittivity from the study in r²SCAN.", "The remaining notes are on the crystal's structure and ground state.", "In an intermetallic compound, boride, carbide or silicide of a transition metal, the gap in r²SCAN can be too wide as well as too narrow."], "caution": "Some of these results are doubtful; see the notes after them.", "structure": {"cell": {"a": 6.107, "c": 12.198}, "sites": [["Nb", "8c", 0, 0, 0.2445], ["Ir", "8d", 0.2458, 0.25, 0.125], ["Ga", "4a", 0, 0, 0], ["Sb", "4b", 0, 0, 0.5]], "relaxed_in": "r²SCAN", "starting_structure": "a calculated one from the Open Quantum Materials Database"}, "values": {"host_band_gap_eV": 0.97, "stable_charges": [1, 0], "transition_levels": [{"charges": "+1/0", "above_valence_band_eV": 0.97, "below_conduction_band_eV": 0.0, "kind": "shallow donor"}]}, "ground_state": {"method": "r²SCAN", "program": "our DFT code", "energy_above_hull_meV_per_atom": 0, "magnetic_order": "none"}, "notes_on_the_results": {"notes": ["VASP then ran HSE06 on two of the defect's structures and on the perfect cell, with the atoms held. Those are the states that were stable in r²SCAN or might become so, and the hybrid hasn't tested any other charge. The valence-band top is the perfect cell's highest level, moved by r²SCAN's step from its k-point to the true top, and the gap of 1.0 eV is HSE06's by our DFT code. These values leave out spin–orbit coupling, which narrows the ground state's gap by 0.02 eV.", "As the Fermi level rises through the gap, the defect's charge goes from +1 to 0. (+1/0) is shallow: no deeper state of its electron was found, and a hydrogen-like model with a calculated band mass of 0.29 free-electron masses binds it by under 0.01 eV. No negative state was found to be stable in the gap.", "Counting from the valence-band top, the study from r²SCAN's energies, in the same gap, has (+1/0) shallow, under 0.01 eV from the conduction-band bottom by a hydrogen-like model.", "At a charge of +1, it has 1 Ir at 1.66 Å.", "In HSE06 some of the charge is in a band at a charge of 0, so that state is left out.", "These further numbers aren't settled. A state at a charge of 0 isn't counted, since some of the charge is in a band. If it is counted, then by HSE06's own states, at +1 and 0, (+1/0) lies 0.12 eV inside the conduction band. The energy of so spread an electron depends on the cell. At its one k-point, the perfect crystal's lowest empty level lies 0.31 eV above the conduction-band bottom, and the electron gains up to 0.12 eV by exchange with itself."]}, "run_times": {"this_property": ["Our DFT code, r²SCAN single point (12 atoms, 36 k-points): 15 s on 4 vCPUs (Intel Xeon).", "Our DFT code, HSE06 single point with band energies (12 atoms, 75 k-points, bands at 4 k-points): 89 s on 16 vCPUs (AMD EPYC).", "Our DFT code, r²SCAN single point with band energies (12 atoms, 75 k-points, bands at 4 k-points): 15 s on 4 vCPUs (Intel Xeon).", "Our DFT code, r²SCAN DFPT permittivity and Born charges with their ground state (12 atoms, 32 k-points): 17 min on 4 vCPUs (Intel Xeon).", "Our DFT code, r²SCAN DFPT Γ-point phonons with their ground state (12 atoms, 32 k-points): 15 min on 16 vCPUs (Intel Xeon).", "pydefect, finite-size charge corrections, 15 runs: 2 s each on 4 vCPUs (AMD EPYC), summing to 30 s.", "Its runs, timed or not, include those on the perfect crystal, and the semilocal search for the defect's structures."]}}